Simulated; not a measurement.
{"formula": "Y2AlGe3", "space_group": "Pnma", "property": "vacancy", "of": {"defect": "Al vacancy", "charge": 0}, "method": {"name": "r²SCAN supercell, relaxed in a fixed cell", "program": "dft", "known_error": "In 25 pure metals the vacancy's energy was 0.3 eV from the measured one on average and up to 1.1 eV off; no alloy or metallic compound was checked, and of magnetic compounds only two oxides, whose O vacancies were 0.3 and 0.9 eV too high."}, "notes": ["It is in a supercell of 96 atoms that repeats every 10.8 Å.", "Its cell was run without spin, so no moment was looked for.", "In the compound the chemical potential of Al is at most its element's, and wherever it is lower, the vacancy costs less by as much."], "structure": {"cell": {"a": 6.803, "b": 4.21, "c": 17.692}, "sites": [["Y", "4c", 0.1751, 0.25, 0.203], ["Y", "4c", 0.1661, 0.25, 0.4137], ["Al", "4c", 0.4484, 0.25, 0.5622], ["Ge", "4c", 0.0267, 0.25, 0.6774], ["Ge", "4c", 0.1374, 0.25, 0.8136], ["Ge", "4c", 0.2475, 0.25, 0.0332]], "relaxed_in": "r²SCAN", "starting_structure": "a calculated one from the Materials Project"}, "values": {"formation_energy_with_its_atom_put_in_its_element_eV": 0.64, "the_same_with_no_atom_moved_eV": 0.95, "element_as": "fcc Al (space group Fm-3m)", "change_of_net_moment_muB": null}, "ground_state": {"method": "r²SCAN", "program": "dft", "energy_above_hull_meV_per_atom": 6, "magnetic_order": "none"}, "notes_on_the_results": {"notes": ["Relaxing moves the nearest atoms: 4 Ge by between 0.15 Å inwards and 0.06 Å outwards.", "A learned potential (PET-OMat) gave DFT its first guess, and found no other low minimum by pushing the atoms around this vacancy."]}, "run_times": {"this_property": ["The learned potential PET-OMat, relaxations of a supercell with a vacancy (95 atoms, 1 defect position): 31 s on 16 vCPUs (AMD EPYC).", "r²SCAN relaxation in a fixed cell, 2 runs (8 k-points): 1.7 min (95 atoms, 6 steps) and 2.5 min (96 atoms, 5 steps) on 16 vCPUs (Intel Xeon).", "r²SCAN single point, 3 runs: from 16 s (24 atoms, 32 k-points) to 3.3 min (95 atoms, 8 k-points) on 4 vCPUs, summing to 5.9 min.", "r²SCAN single point, 2 runs (96 k-points): 6.0 min (96 atoms) and 9.5 min (95 atoms) on 16 vCPUs (Intel Xeon).", "Together these used 5.8 vCPU-hours.", "Its runs, timed or not, include those on the perfect crystal, but not any shared ones behind its element's energy."]}}